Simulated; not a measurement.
{"series": "Core levels of the products of the adsorption of Zr(NEtMe)4 on amorphous SiO₂", "what_changes": "how the surface is ended", "about": "These values are gathered from the members' own records, and the series may have further members that aren't given here. A pair of members is compared in the methods that have both. The methods disagree on it if two put it in opposite orders, each by more than any stated margin, and it's otherwise too close to tell if one is within that margin. Signs are counted likewise. A percentage is null where the mean size is within the margin. Agreement between methods doesn't show that they're right.", "quantities": [{"quantity": "Zr 3d5/2 binding energy from the clean face's vacuum level, in eV", "methods_and_checks": ["Plane-wave PAW DFT in VASP 6.6.1, as the difference of total energies with and without a core hole, corrected on a surface for the hole's periodic images. Each functional takes the same structure, which r²SCAN+rVV10 in our DFT code relaxed, mostly from a learned potential's proposal. Each element's binding energies are tied to one measured line, so the functionals' agreement on their size shows little, and it's their changes between members that test them. The runs have a frozen core, and on our test molecules r²SCAN's 2p shifts of Al, Si, P and S were on average 6 to 7% larger than all-electron PySCF's, by up to 0.6 eV, and some metals' were off by as large a share or more. A small shift whose initial- and final-state parts nearly cancel can be off by a larger one. A member with unlike atoms of an element gives the sort that its note names. Unless the quantity names an element, that atom can be of another element from one member to the next, as the one that binds comes first. Outside metals each face has its own zero, its vacuum level, so a change of binding energy between faces includes that of their potentials, and spectra wouldn't show it as it stands. Members can differ in their site and coverage, and their own records have the known errors."], "members": [{"member": "amorphous SiO₂ with 4.1 OH per nm²", "note": "3d5/2 of Zr in C12H34N4Zr, bonded to 4 N, and to O of the surface; its sort is unchecked against measurements", "r²SCAN": 187.03, "HSE06": 187.06, "PBEsol": 186.66}, {"member": "dried amorphous SiO₂, with strained, exposed Si and 1.4 free OH per nm²", "note": "3d5/2 of Zr in C9H24N3Zr, bonded to 3 N, and to 3 O of the surface; its sort is unchecked against measurements", "r²SCAN": 186.16, "HSE06": 186.2, "PBEsol": 185.84}], "agreement": {"margin": 0.1, "all methods": {"on_each_member's_sign": {"agree": 2, "disagree": 0}, "on_each_pair's_order": {"agree": 1, "disagree": 0}}, "HSE06 against r²SCAN": {"on_each_member's_sign": {"agree": 2, "disagree": 0}, "on_each_pair's_order": {"agree": 1, "disagree": 0}, "mean_difference": 0.035, "mean_absolute_difference_as_percent_of_the_mean_size": 0.0, "mean_absolute_difference_in_changes_between_members_as_percent_of_their_mean_size": 1.1}, "PBEsol against r²SCAN": {"on_each_member's_sign": {"agree": 2, "disagree": 0}, "on_each_pair's_order": {"agree": 1, "disagree": 0}, "mean_difference": -0.345, "mean_absolute_difference_as_percent_of_the_mean_size": 0.2, "mean_absolute_difference_in_changes_between_members_as_percent_of_their_mean_size": 5.7}}}, {"quantity": "shift from free Zr(NEtMe)4's Zr bonded to 4 N, in eV", "methods_and_checks": ["Plane-wave PAW DFT in VASP 6.6.1, as the difference of total energies with and without a core hole, corrected on a surface for the hole's periodic images. Each functional takes the same structure, which r²SCAN+rVV10 in our DFT code relaxed, mostly from a learned potential's proposal. Each element's binding energies are tied to one measured line, so the functionals' agreement on their size shows little, and it's their changes between members that test them. The runs have a frozen core, and on our test molecules r²SCAN's 2p shifts of Al, Si, P and S were on average 6 to 7% larger than all-electron PySCF's, by up to 0.6 eV, and some metals' were off by as large a share or more. A small shift whose initial- and final-state parts nearly cancel can be off by a larger one. A member with unlike atoms of an element gives the sort that its note names. Unless the quantity names an element, that atom can be of another element from one member to the next, as the one that binds comes first. Outside metals each face has its own zero, its vacuum level, so a change of binding energy between faces includes that of their potentials, and spectra wouldn't show it as it stands. Members can differ in their site and coverage, and their own records have the known errors."], "members": [{"member": "amorphous SiO₂ with 4.1 OH per nm²", "note": "3d5/2 of Zr in C12H34N4Zr, bonded to 4 N, and to O of the surface; counted from free Zr(NEtMe)4's Zr bonded to 4 N; its sort is unchecked against measurements", "r²SCAN": 1.88, "HSE06": 1.9, "PBEsol": 1.79}, {"member": "dried amorphous SiO₂, with strained, exposed Si and 1.4 free OH per nm²", "note": "3d5/2 of Zr in C9H24N3Zr, bonded to 3 N, and to 3 O of the surface; counted from free Zr(NEtMe)4's Zr bonded to 4 N; its sort is unchecked against measurements", "r²SCAN": 1.01, "HSE06": 1.05, "PBEsol": 0.97}], "agreement": {"margin": 0.1, "all methods": {"on_each_member's_sign": {"agree": 2, "disagree": 0}, "on_each_pair's_order": {"agree": 1, "disagree": 0}}, "HSE06 against r²SCAN": {"on_each_member's_sign": {"agree": 2, "disagree": 0}, "on_each_pair's_order": {"agree": 1, "disagree": 0}, "mean_difference": 0.03, "mean_absolute_difference_as_percent_of_the_mean_size": 2.1, "mean_absolute_difference_in_changes_between_members_as_percent_of_their_mean_size": 2.3}, "PBEsol against r²SCAN": {"on_each_member's_sign": {"agree": 2, "disagree": 0}, "on_each_pair's_order": {"agree": 1, "disagree": 0}, "mean_difference": -0.065, "mean_absolute_difference_as_percent_of_the_mean_size": 4.5, "mean_absolute_difference_in_changes_between_members_as_percent_of_their_mean_size": 5.7}}}, {"quantity": "N 1s binding energy from the clean face's vacuum level, in eV", "methods_and_checks": ["Plane-wave PAW DFT in VASP 6.6.1, as the difference of total energies with and without a core hole, corrected on a surface for the hole's periodic images. Each functional takes the same structure, which r²SCAN+rVV10 in our DFT code relaxed, mostly from a learned potential's proposal. Each element's binding energies are tied to one measured line, so the functionals' agreement on their size shows little, and it's their changes between members that test them. The runs have a frozen core, and on our test molecules r²SCAN's 2p shifts of Al, Si, P and S were on average 6 to 7% larger than all-electron PySCF's, by up to 0.6 eV, and some metals' were off by as large a share or more. A small shift whose initial- and final-state parts nearly cancel can be off by a larger one. A member with unlike atoms of an element gives the sort that its note names. Unless the quantity names an element, that atom can be of another element from one member to the next, as the one that binds comes first. Outside metals each face has its own zero, its vacuum level, so a change of binding energy between faces includes that of their potentials, and spectra wouldn't show it as it stands. Members can differ in their site and coverage, and their own records have the known errors."], "members": [{"member": "amorphous SiO₂ with 4.1 OH per nm²", "note": "1s of N in C12H34N4Zr, bonded to H, 2 C and Zr; the mean of 1 at 405.12 and 1 at 406.04 in r²SCAN; its sort is unchecked against measurements", "r²SCAN": 405.58, "HSE06": 405.69, "PBEsol": 405.59}, {"member": "dried amorphous SiO₂, with strained, exposed Si and 1.4 free OH per nm²", "note": "1s of N in C3H8N, bonded to 2 C, and to Si of the surface; its sort is unchecked against measurements", "r²SCAN": 403.28, "HSE06": 403.3, "PBEsol": 403.43}], "agreement": {"margin": 0.1, "all methods": {"on_each_member's_sign": {"agree": 2, "disagree": 0}, "on_each_pair's_order": {"agree": 1, "disagree": 0}}, "HSE06 against r²SCAN": {"on_each_member's_sign": {"agree": 2, "disagree": 0}, "on_each_pair's_order": {"agree": 1, "disagree": 0}, "mean_difference": 0.065, "mean_absolute_difference_as_percent_of_the_mean_size": 0.0, "mean_absolute_difference_in_changes_between_members_as_percent_of_their_mean_size": 3.9}, "PBEsol against r²SCAN": {"on_each_member's_sign": {"agree": 2, "disagree": 0}, "on_each_pair's_order": {"agree": 1, "disagree": 0}, "mean_difference": 0.08, "mean_absolute_difference_as_percent_of_the_mean_size": 0.0, "mean_absolute_difference_in_changes_between_members_as_percent_of_their_mean_size": 6.1}}}, {"quantity": "shift from free Zr(NEtMe)4's N bonded to 2 C and Zr, in eV", "methods_and_checks": ["Plane-wave PAW DFT in VASP 6.6.1, as the difference of total energies with and without a core hole, corrected on a surface for the hole's periodic images. Each functional takes the same structure, which r²SCAN+rVV10 in our DFT code relaxed, mostly from a learned potential's proposal. Each element's binding energies are tied to one measured line, so the functionals' agreement on their size shows little, and it's their changes between members that test them. The runs have a frozen core, and on our test molecules r²SCAN's 2p shifts of Al, Si, P and S were on average 6 to 7% larger than all-electron PySCF's, by up to 0.6 eV, and some metals' were off by as large a share or more. A small shift whose initial- and final-state parts nearly cancel can be off by a larger one. A member with unlike atoms of an element gives the sort that its note names. Unless the quantity names an element, that atom can be of another element from one member to the next, as the one that binds comes first. Outside metals each face has its own zero, its vacuum level, so a change of binding energy between faces includes that of their potentials, and spectra wouldn't show it as it stands. Members can differ in their site and coverage, and their own records have the known errors."], "members": [{"member": "amorphous SiO₂ with 4.1 OH per nm²", "note": "1s of N in C12H34N4Zr, bonded to H, 2 C and Zr; the mean of 1 at 2.47 and 1 at 3.39 in r²SCAN; counted from free Zr(NEtMe)4's N bonded to 2 C and Zr; its sort is unchecked against measurements", "r²SCAN": 2.93, "HSE06": 3.02, "PBEsol": 2.76}, {"member": "dried amorphous SiO₂, with strained, exposed Si and 1.4 free OH per nm²", "note": "1s of N in C3H8N, bonded to 2 C, and to Si of the surface; counted from free Zr(NEtMe)4's N bonded to 2 C and Zr; its sort is unchecked against measurements", "r²SCAN": 0.63, "HSE06": 0.63, "PBEsol": 0.6}], "agreement": {"margin": 0.1, "all methods": {"on_each_member's_sign": {"agree": 2, "disagree": 0}, "on_each_pair's_order": {"agree": 1, "disagree": 0}}, "HSE06 against r²SCAN": {"on_each_member's_sign": {"agree": 2, "disagree": 0}, "on_each_pair's_order": {"agree": 1, "disagree": 0}, "mean_difference": 0.045, "mean_absolute_difference_as_percent_of_the_mean_size": 2.5, "mean_absolute_difference_in_changes_between_members_as_percent_of_their_mean_size": 3.9}, "PBEsol against r²SCAN": {"on_each_member's_sign": {"agree": 2, "disagree": 0}, "on_each_pair's_order": {"agree": 1, "disagree": 0}, "mean_difference": -0.1, "mean_absolute_difference_as_percent_of_the_mean_size": 5.6, "mean_absolute_difference_in_changes_between_members_as_percent_of_their_mean_size": 6.1}}}, {"quantity": "C 1s binding energy from the clean face's vacuum level, in eV", "methods_and_checks": ["Plane-wave PAW DFT in VASP 6.6.1, as the difference of total energies with and without a core hole, corrected on a surface for the hole's periodic images. Each functional takes the same structure, which r²SCAN+rVV10 in our DFT code relaxed, mostly from a learned potential's proposal. Each element's binding energies are tied to one measured line, so the functionals' agreement on their size shows little, and it's their changes between members that test them. The runs have a frozen core, and on our test molecules r²SCAN's 2p shifts of Al, Si, P and S were on average 6 to 7% larger than all-electron PySCF's, by up to 0.6 eV, and some metals' were off by as large a share or more. A small shift whose initial- and final-state parts nearly cancel can be off by a larger one. A member with unlike atoms of an element gives the sort that its note names. Unless the quantity names an element, that atom can be of another element from one member to the next, as the one that binds comes first. Outside metals each face has its own zero, its vacuum level, so a change of binding energy between faces includes that of their potentials, and spectra wouldn't show it as it stands. Members can differ in their site and coverage, and their own records have the known errors."], "members": [{"member": "amorphous SiO₂ with 4.1 OH per nm²", "note": "1s of C in C12H34N4Zr, bonded to 2 H, N and C; its sort is unchecked against measurements", "r²SCAN": 291.47, "HSE06": 291.52, "PBEsol": 291.43}, {"member": "dried amorphous SiO₂, with strained, exposed Si and 1.4 free OH per nm²", "note": "1s of C in C3H8N, bonded to 3 H and N; its sort is unchecked against measurements", "r²SCAN": 290.37, "HSE06": 290.4, "PBEsol": 290.34}]}, {"quantity": "shift from free Zr(NEtMe)4's C bonded to 2 H, N and C, in eV", "methods_and_checks": ["Plane-wave PAW DFT in VASP 6.6.1, as the difference of total energies with and without a core hole, corrected on a surface for the hole's periodic images. Each functional takes the same structure, which r²SCAN+rVV10 in our DFT code relaxed, mostly from a learned potential's proposal. Each element's binding energies are tied to one measured line, so the functionals' agreement on their size shows little, and it's their changes between members that test them. The runs have a frozen core, and on our test molecules r²SCAN's 2p shifts of Al, Si, P and S were on average 6 to 7% larger than all-electron PySCF's, by up to 0.6 eV, and some metals' were off by as large a share or more. A small shift whose initial- and final-state parts nearly cancel can be off by a larger one. A member with unlike atoms of an element gives the sort that its note names. Unless the quantity names an element, that atom can be of another element from one member to the next, as the one that binds comes first. Outside metals each face has its own zero, its vacuum level, so a change of binding energy between faces includes that of their potentials, and spectra wouldn't show it as it stands. Members can differ in their site and coverage, and their own records have the known errors."], "members": [{"member": "amorphous SiO₂ with 4.1 OH per nm²", "note": "1s of C in C12H34N4Zr, bonded to 2 H, N and C; counted from free Zr(NEtMe)4's C bonded to 2 H, N and C; its sort is unchecked against measurements", "r²SCAN": 0.69, "HSE06": 0.7, "PBEsol": 0.64}, {"member": "dried amorphous SiO₂, with strained, exposed Si and 1.4 free OH per nm²", "note": "1s of C in C9H24N3Zr, bonded to 2 H, N and C; the mean of 1 at -0.42 and 2 at 0.40 in r²SCAN; counted from free Zr(NEtMe)4's C bonded to 2 H, N and C; its sort is unchecked against measurements", "r²SCAN": 0.13, "HSE06": 0.13, "PBEsol": 0.12}], "agreement": {"margin": 0.1, "all methods": {"on_each_member's_sign": {"agree": 2, "disagree": 0}, "on_each_pair's_order": {"agree": 1, "disagree": 0}}, "HSE06 against r²SCAN": {"on_each_member's_sign": {"agree": 2, "disagree": 0}, "on_each_pair's_order": {"agree": 1, "disagree": 0}, "mean_difference": 0.005, "mean_absolute_difference_as_percent_of_the_mean_size": 1.2, "mean_absolute_difference_in_changes_between_members_as_percent_of_their_mean_size": 1.8}, "PBEsol against r²SCAN": {"on_each_member's_sign": {"agree": 2, "disagree": 0}, "on_each_pair's_order": {"agree": 1, "disagree": 0}, "mean_difference": -0.03, "mean_absolute_difference_as_percent_of_the_mean_size": 7.3, "mean_absolute_difference_in_changes_between_members_as_percent_of_their_mean_size": 7.1}}}, {"quantity": "shift from free Zr(NEtMe)4's C bonded to 3 H and N, in eV", "methods_and_checks": ["Plane-wave PAW DFT in VASP 6.6.1, as the difference of total energies with and without a core hole, corrected on a surface for the hole's periodic images. Each functional takes the same structure, which r²SCAN+rVV10 in our DFT code relaxed, mostly from a learned potential's proposal. Each element's binding energies are tied to one measured line, so the functionals' agreement on their size shows little, and it's their changes between members that test them. The runs have a frozen core, and on our test molecules r²SCAN's 2p shifts of Al, Si, P and S were on average 6 to 7% larger than all-electron PySCF's, by up to 0.6 eV, and some metals' were off by as large a share or more. A small shift whose initial- and final-state parts nearly cancel can be off by a larger one. A member with unlike atoms of an element gives the sort that its note names. Unless the quantity names an element, that atom can be of another element from one member to the next, as the one that binds comes first. Outside metals each face has its own zero, its vacuum level, so a change of binding energy between faces includes that of their potentials, and spectra wouldn't show it as it stands. Members can differ in their site and coverage, and their own records have the known errors."], "members": [{"member": "amorphous SiO₂ with 4.1 OH per nm²", "note": "1s of C in C12H34N4Zr, bonded to 3 H and N; counted from free Zr(NEtMe)4's C bonded to 3 H and N (the mean of 4 such atoms, at 290.77 eV in r²SCAN, which lie from 290.72 to 290.89); its sort is unchecked against measurements", "r²SCAN": 0.72, "HSE06": 0.74, "PBEsol": 0.67}, {"member": "dried amorphous SiO₂, with strained, exposed Si and 1.4 free OH per nm²", "note": "1s of C in C3H8N, bonded to 3 H and N; counted from free Zr(NEtMe)4's C bonded to 3 H and N (the mean of 4 such atoms, at 290.77 eV in r²SCAN, which lie from 290.72 to 290.89); its sort is unchecked against measurements", "r²SCAN": -0.4, "HSE06": -0.4, "PBEsol": -0.4}], "agreement": {"margin": 0.1, "all methods": {"on_each_member's_sign": {"agree": 2, "disagree": 0}, "on_each_pair's_order": {"agree": 1, "disagree": 0}}, "HSE06 against r²SCAN": {"on_each_member's_sign": {"agree": 2, "disagree": 0}, "on_each_pair's_order": {"agree": 1, "disagree": 0}, "mean_difference": 0.01, "mean_absolute_difference_as_percent_of_the_mean_size": 1.8, "mean_absolute_difference_in_changes_between_members_as_percent_of_their_mean_size": 1.8}, "PBEsol against r²SCAN": {"on_each_member's_sign": {"agree": 2, "disagree": 0}, "on_each_pair's_order": {"agree": 1, "disagree": 0}, "mean_difference": -0.025, "mean_absolute_difference_as_percent_of_the_mean_size": 4.5, "mean_absolute_difference_in_changes_between_members_as_percent_of_their_mean_size": 4.5}}}, {"quantity": "shift from free Zr(NEtMe)4's C bonded to 3 H and C, in eV", "methods_and_checks": ["Plane-wave PAW DFT in VASP 6.6.1, as the difference of total energies with and without a core hole, corrected on a surface for the hole's periodic images. Each functional takes the same structure, which r²SCAN+rVV10 in our DFT code relaxed, mostly from a learned potential's proposal. Each element's binding energies are tied to one measured line, so the functionals' agreement on their size shows little, and it's their changes between members that test them. The runs have a frozen core, and on our test molecules r²SCAN's 2p shifts of Al, Si, P and S were on average 6 to 7% larger than all-electron PySCF's, by up to 0.6 eV, and some metals' were off by as large a share or more. A small shift whose initial- and final-state parts nearly cancel can be off by a larger one. A member with unlike atoms of an element gives the sort that its note names. Unless the quantity names an element, that atom can be of another element from one member to the next, as the one that binds comes first. Outside metals each face has its own zero, its vacuum level, so a change of binding energy between faces includes that of their potentials, and spectra wouldn't show it as it stands. Members can differ in their site and coverage, and their own records have the known errors."], "members": [{"member": "amorphous SiO₂ with 4.1 OH per nm²", "note": "1s of C in C12H34N4Zr, bonded to 3 H and C; the mean of 3 at 0.54 and 1 at 1.29 in r²SCAN; counted from free Zr(NEtMe)4's C bonded to 3 H and C; its sort is unchecked against measurements", "r²SCAN": 0.73, "HSE06": 0.75, "PBEsol": 0.66}, {"member": "dried amorphous SiO₂, with strained, exposed Si and 1.4 free OH per nm²", "note": "1s of C in C3H8N, bonded to 3 H and C; counted from free Zr(NEtMe)4's C bonded to 3 H and C; its sort is unchecked against measurements", "r²SCAN": -0.3, "HSE06": -0.3, "PBEsol": -0.3}], "agreement": {"margin": 0.1, "all methods": {"on_each_member's_sign": {"agree": 2, "disagree": 0}, "on_each_pair's_order": {"agree": 1, "disagree": 0}}, "HSE06 against r²SCAN": {"on_each_member's_sign": {"agree": 2, "disagree": 0}, "on_each_pair's_order": {"agree": 1, "disagree": 0}, "mean_difference": 0.01, "mean_absolute_difference_as_percent_of_the_mean_size": 1.9, "mean_absolute_difference_in_changes_between_members_as_percent_of_their_mean_size": 1.9}, "PBEsol against r²SCAN": {"on_each_member's_sign": {"agree": 2, "disagree": 0}, "on_each_pair's_order": {"agree": 1, "disagree": 0}, "mean_difference": -0.035, "mean_absolute_difference_as_percent_of_the_mean_size": 6.8, "mean_absolute_difference_in_changes_between_members_as_percent_of_their_mean_size": 6.8}}}, {"quantity": "shift from the substrate's own line, of a surface atom that the species has changed, in eV", "methods_and_checks": ["Plane-wave PAW DFT in VASP 6.6.1, as the difference of total energies with and without a core hole, corrected on a surface for the hole's periodic images. Each functional takes the same structure, which r²SCAN+rVV10 in our DFT code relaxed, mostly from a learned potential's proposal. Each element's binding energies are tied to one measured line, so the functionals' agreement on their size shows little, and it's their changes between members that test them. The runs have a frozen core, and on our test molecules r²SCAN's 2p shifts of Al, Si, P and S were on average 6 to 7% larger than all-electron PySCF's, by up to 0.6 eV, and some metals' were off by as large a share or more. A small shift whose initial- and final-state parts nearly cancel can be off by a larger one. A member with unlike atoms of an element gives the sort that its note names. Unless the quantity names an element, that atom can be of another element from one member to the next, as the one that binds comes first. Outside metals each face has its own zero, its vacuum level, so a change of binding energy between faces includes that of their potentials, and spectra wouldn't show it as it stands. Members can differ in their site and coverage, and their own records have the known errors."], "members": [{"member": "amorphous SiO₂ with 4.1 OH per nm²", "note": "1s of surface O bonded to Si, and to Zr of the species; its sort is unchecked against measurements", "r²SCAN": -1.36, "HSE06": -1.31, "PBEsol": -1.28}, {"member": "dried amorphous SiO₂, with strained, exposed Si and 1.4 free OH per nm²", "note": "2p3/2 of surface Si bonded to 3 O, and to N of the species; the mean of 1 at -1.74 and 1 at -0.03 in r²SCAN; its sort is unchecked against measurements", "r²SCAN": -0.89, "HSE06": -0.85, "PBEsol": -0.85}], "agreement": {"margin": 0.1, "all methods": {"on_each_member's_sign": {"agree": 2, "disagree": 0}, "on_each_pair's_order": {"agree": 1, "disagree": 0}}, "HSE06 against r²SCAN": {"on_each_member's_sign": {"agree": 2, "disagree": 0}, "on_each_pair's_order": {"agree": 1, "disagree": 0}, "mean_difference": 0.045, "mean_absolute_difference_as_percent_of_the_mean_size": 4.0, "mean_absolute_difference_in_changes_between_members_as_percent_of_their_mean_size": 2.1}, "PBEsol against r²SCAN": {"on_each_member's_sign": {"agree": 2, "disagree": 0}, "on_each_pair's_order": {"agree": 1, "disagree": 0}, "mean_difference": 0.06, "mean_absolute_difference_as_percent_of_the_mean_size": 5.3, "mean_absolute_difference_in_changes_between_members_as_percent_of_their_mean_size": 8.5}}}]}